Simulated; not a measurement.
{"formula": "CuRe2O8", "space_group": "P-1", "property": "magnetic ground state among collinear orders", "method": {"name": "r²SCAN+rVV10", "program": "dft", "known_error": "On insulators without a U in our tests, it told rightly whether a magnet has a net moment or is an antiferromagnet in 124 of 135, missed measured ordered moments by 0.4 μB on average, and gave an order to 9 of 22 that really have none. Its competing phases and elements may have used any of our builds. Put on one zero, their energies agreed within 0.13 meV per atom in nine of ten, but about one magnetic run in fifty ended in another state."}, "notes": ["The moments are spins alone, and a site's is that within a sphere whose radius is about 0.4 of its atom's shortest bond.", "A label such as O4 counts that element's sites, in the structure's order.", "The values with spin–orbit coupling rest on a further run, with no atom moved and the spins started along c. All the others leave it out.", "Without a U, the gap in r²SCAN+rVV10 of a compound with moments on an open d shell can be several times too narrow."], "caution": "Some of these results are doubtful; see the notes after them.", "structure": {"cell": {"a": 5.15, "b": 5.206, "c": 6.944, "alpha": 91.59, "beta": 92.23, "gamma": 116.89}, "sites": [["Cu", "1a", 0, 0, 0], ["Re", "2i", 0.3341, 0.6723, 0.744], ["O", "2i", 0.0458, 0.7186, 0.8368], ["O", "2i", 0.3032, 0.3443, 0.8105], ["O", "2i", 0.3161, 0.676, 0.4989], ["O", "2i", 0.3325, 0.0504, 0.165]], "relaxed_in": "r²SCAN+rVV10", "starting_structure": "a calculated one, made by putting other elements into a structure from the Materials Project or the Crystallography Open Database and relaxing it with the learned potential PET-OMat"}, "values": {"magnetic_order": "ferromagnetic", "kind_of_order_is_decided_in_this_method": false, "net_moment_μB_per_formula_unit": 1.0, "magnetisation_T": 0.07, "site_moments_μB": {"Cu": 0.71, "O4": 0.06, "O1": 0.04}, "with_spin_orbit": {"sizes_of_spin_moments_μB": {"Cu": 0.71}, "net_spin_moment_μB_per_formula_unit": 1.0}, "without_it_on_the_same_k_points": {"sizes_of_spin_moments_μB": {"Cu": 0.71}, "net_spin_moment_μB_per_formula_unit": 1.0}, "list_of_orders_from_another_structure_or_filling": [{"order": "parallel spins", "energy_meV_per_magnetic_atom": 0}, {"order": "spins opposed in none of the Cu–Cu pairs at 5.15 Å, none at 5.21 Å and all at 6.94 Å", "energy_meV_per_magnetic_atom": 0.0}, {"order": "spins opposed in none of the Cu–Cu pairs at 5.15 Å, all at 5.21 Å and all at 6.94 Å", "energy_meV_per_magnetic_atom": 0.9}, {"order": "spins opposed in all of the Cu–Cu pairs at 5.15 Å, all at 5.21 Å and all at 6.94 Å", "energy_meV_per_magnetic_atom": 2.8}]}, "measured": ["Measured on Cu(ReO4)2 (C2/m): saturation moment per atom 0.09091 μB (powder, 2 K, VSM M-H curve to 9 T)."], "ground_state": {"method": "r²SCAN+rVV10", "program": "dft", "energy_above_hull_meV_per_atom": 0}, "notes_on_the_results": {"notes": ["By their coarse meshes of k-points, the list's energies can be several meV off.", "The runs in the list of orders had another structure, spin state or filling of the orbitals than the ground state, so their energies don't measure the coupling of its spins.", "The crystal's relaxation began in space group P-3 with 11 atoms in the primitive cell, and didn't keep that symmetry.", "The magnetic order is undecided, since the lowest states are too close to rank with confidence. One of them has opposed spins and no net moment, and the values are for another.", "This is the lowest state found from 23 collinear starts. The list's distances and energies, per Cu, are from rougher runs with fewer k-points, on one structure close to the final one. With the two compared states relaxed and with the full k-points, the best other state lies within 0.1 meV per Cu of it. In the rougher runs, an opposed order at +0.9 meV per Cu has a gap in r²SCAN+rVV10 that is 0.12 eV wider than parallel spins'. The list leaves out further states, from +2.8 up.", "The starting structure's symmetry leaves electrons in a partly filled degenerate level, so strains that split it were tried too, and led to this state.", "Parallel spins gain 247 meV per Cu on leaving the crystal's symmetry, under which the electrons share a degenerate level's orbitals equally. That comes from filling some of those orbitals rather than others, together with the distortion, and mostly from the filling if the atoms hardly move."]}}